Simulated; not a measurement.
{"formula": "Ar", "space_group": "P6_3/mmc", "property": "electric field gradients and quadrupole couplings", "method": {"name": "r²SCAN+rVV10", "program": "dft", "known_error": "In our tests on 74 crystals, 83 quadrupole couplings of various elements lay typically 10% from the measured ones, and within 25% four times in five, though small ones can be far off."}, "notes": ["The gradients are for atoms at rest. Vzz is the tensor's principal value of largest size.", "The remaining notes are on the crystal's structure and ground state.", "In a crystal of molecules, the gap in r²SCAN+rVV10 was typically 35 to 45% narrower than by G₀W₀ in our tests."], "values": {"sites": {"Ar": {"Vzz_1e21_V_per_m2": 0.0}}}, "structure": {"cell": {"a": 3.666, "c": 5.987}, "sites": [["Ar", "2c", "1/3", "2/3", 0.25]], "relaxed_in": "r²SCAN+rVV10", "starting_structure": "a calculated one from the Materials Project"}, "ground_state": {"method": "r²SCAN+rVV10", "program": "dft", "energy_above_hull_meV_per_atom": 0, "magnetic_order": "none"}, "notes_on_the_results": {"notes": ["At Ar, Vzz is under 0.005 in size, and is counted as zero."]}, "run_times": {"this_property": ["r²SCAN+rVV10 single point with electric field gradients (2 atoms, 700 k-points): 5 s on 4 vCPUs (Intel Xeon)."]}}